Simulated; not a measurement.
{"formula": "SrNi", "space_group": "R-3m", "property": "one free layer's structure and bands, and the energy to peel it off the crystal", "method": {"name": "r²SCAN+rVV10", "program": "dft", "known_error": "Layers with moments or a Hubbard U are all but untested against measurement, and in our tests of r²SCAN+rVV10 on others its exfoliation energies lay within the wide scatter of measurements for three crystals and 35% under the one measurement for a fourth, and of gapless layers only graphene has been compared, whose work function it put 0.3 eV too low."}, "notes": ["The layer's values leave out spin–orbit coupling.", "The free layer keeps the order of spins that it has within the crystal, though the crystal as a whole is antiferromagnetic, and no other was tried.", "r²SCAN can give a metal moments that the real one lacks, so the layer's may be false, and so may the bands that it has with them.", "The layer was relaxed with about 14 Å of vacuum between its images, keeping its symmetry, and wasn't tested for distortions or unstable vibrations. Its cell is converged to about 0.3% by its stress, with any steps made between relaxations in fixed cells.", "The space group and the ground state are the bulk crystal's, as are the sizes of the errors in the later notes, though their warnings about the method hold for the layer too."], "caution": "Some of these results are doubtful; see the notes after them.", "structure": {"free_layer": {"layer_group_in_its_standard_setting": "p6/mmm", "cell": {"a": 4.104, "b": 4.104, "gamma": 120.0}, "columns": ["element", "x", "y", "height_Å", "moment_within_its_sphere_μB"], "atoms": [["Sr", 0.0, 0.0, -1.939, 0.0], ["Sr", 0.0, 0.0, 1.939, 0.0], ["Ni", 0.3333, 0.6667, 0.0, -0.41], ["Ni", 0.6667, 0.3333, 0.0, -0.41]], "relaxed_in": "r²SCAN+rVV10"}, "bulk_crystal": {"cell": {"a": 4.052, "c": 23.732}, "sites": [["Sr", "6c", 0, 0, 0.0844], ["Ni", "6c", 0, 0, 0.3332]], "relaxed_in": "r²SCAN+rVV10", "starting_structure": "a calculated one from the Alexandria database"}}, "values": {"exfoliation_energy_meV_per_Å2": 49.9, "exfoliation_energy_meV_per_atom": 177, "layer_band_gap_eV": 0.0, "layer_states_at_fermi_level_per_eV_per_atom": 0.37, "layer_work_function_eV": 2.95, "layer_magnetic_order": "ferromagnetic", "layer_net_moment_μB_per_formula_unit": 0.57, "layer_thickness_between_outermost_nuclei_Å": 3.88, "layer_strain_when_freed_percent": 1.3, "layer_spacing_in_the_crystal_Å": 7.91, "shortest_contact_between_layers_Å": 4.55}, "ground_state": {"method": "r²SCAN+rVV10", "program": "dft", "energy_above_hull_meV_per_atom": 8, "magnetic_order": "antiferromagnetic", "kind_of_order_is_decided_in_this_method": false}, "notes_on_the_results": {"notes": ["Those differ slightly, which adds to the error of any difference between the runs, and can by itself fail a check.", "The shortest contact between the crystal's layers is Sr–Sr, which may be partly a chemical bond, unlike those in the van der Waals crystals of our tests.", "The remaining notes are on the crystal's structure and ground state.", "The magnetic order is undecided, since the lowest states are too close to rank with confidence. DFT often gives a metal weak moments that the real one lacks, so this one's may not be real."]}, "run_times": {"this_property": ["r²SCAN+rVV10 single point, 2 runs (8 atoms, 980 k-points, spin-polarised): 66 s to 3.8 min each on 16 vCPUs (Intel Xeon).", "r²SCAN+rVV10 single point, 2 runs (4 atoms, 196 k-points, spin-polarised, cell with vacuum): 65 to 70 s each on 4 vCPUs (Intel Xeon).", "r²SCAN+rVV10 relaxation in a fixed cell, 3 runs (4 atoms, 196 k-points, spin-polarised, cell with vacuum): from 32 s to 46 s (both of those: 4 steps) on 16 vCPUs, summing to 1.9 min.", "r²SCAN+rVV10 single point with band energies (4 atoms, 196 k-points, bands at 96 k-points, spin-polarised, cell with vacuum): 15 s on 16 vCPUs (AMD EPYC).", "Together these used 2.0 vCPU-hours."]}}